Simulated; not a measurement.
{"formula": "LaCuZnP2", "space_group": "P3m1", "property": "second-order optical susceptibility", "method": {"name": "r²SCAN perturbation theory to third order, for the electrons at low frequency with the ions held", "program": "The DFT code, with our own scripts for the figures over directions", "known_error": "The error of these figures isn't known, since our tests against measurement counted no such run."}, "notes": ["The response has local fields but no excitons, and keeps r²SCAN's own gap, which is about 0.3 eV on its k-mesh, though a mesh can miss the band edges.", "Copper's filled 3d levels lie too high in r²SCAN, which often makes the gap far too narrow, so the electrons' response may be several times too large."], "caution": "Some of these results are doubtful; see the notes after them.", "values": {"powder_d_pm_per_V": null, "largest_d_with_pump_and_harmonic_polarised_alike_pm_per_V": null}, "structure": {"cell": {"a": 4.055, "c": 6.789}, "sites": [["La", "1a", 0, 0, 0], ["Cu", "1b", "1/3", "2/3", 0.349], ["Zn", "1c", "2/3", "1/3", 0.6084], ["P", "1b", "1/3", "2/3", 0.7153], ["P", "1c", "2/3", "1/3", 0.2556]], "relaxed_in": "r²SCAN", "starting_structure": "a calculated one from the Alexandria database"}, "ground_state": {"method": "r²SCAN", "program": "dft", "energy_above_hull_meV_per_atom": 0, "magnetic_order": "none"}, "notes_on_the_results": {"notes": ["This run failed a check, so its figures are only in these notes, as calculated, and aren't given as values. In r²SCAN the gap is only 0.26 eV, under our limit of 0.3 eV, below which a response of third order may be far off.", "d = χ⁽²⁾/2 in pm/V, with x along a and z along c: d₂₂ = −155, d₃₁ = +137, d₃₃ = +71.4, and symmetry gives the rest.", "Kurtz and Perry's root mean square over orientations, as for a powder, is 181 pm/V. With the pump and its harmonic polarised alike, d reaches 265 pm/V, at θ = 62° from z and φ = 30° from x.", "The electrons' refractive index at low frequency is 3.943 for light polarised across c and 4.120 along it. Miller's ratio, the powder's d over the cube of the mean susceptibility of 15.0, is 0.053 pm/V. The run bounds its own numerical error at 0.47 pm/V in an entry of d.", "The remaining notes are on the crystal's structure and ground state.", "In r²SCAN, a gap as narrow as this crystal's is often half the real one, or less."]}, "run_times": {"this_property": ["r²SCAN DFPT Raman tensors and χ⁽²⁾ with their ground state (5 atoms, 144 k-points, 1,008-point k-mesh for the density and further k-points of its own for the field's response): 4.9 min on 16 vCPUs (AMD EPYC)."]}}